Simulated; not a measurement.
{"formula": "Bi5TiNbWO15", "space_group": "C2", "property": "electric field gradients and quadrupole couplings", "method": {"name": "r²SCAN", "program": "dft", "known_error": "In our tests on 74 crystals, 83 quadrupole couplings of various elements lay typically 10% from the measured ones, and within 25% four times in five, though small ones can be far off."}, "notes": ["The gradients are for atoms at rest. Vzz is the tensor's principal value of largest size. A coupling is the size of eQVzz/h, for the isotope's tabulated quadrupole moment Q (Stone, IAEA, INDC(NDS)-0833, 2021, and for Bi arXiv:2503.19488). A site's number counts its element's sites in the structure's order. The gradients are calculated with harder PAW data than usual, which can change the gradients at elements other than Bi by about a tenth.", "Spin–orbit coupling is left out, which can move the gradients at and beside Bi and W. In our tests it moved some heavy elements' by next to nothing, and Bi's in Bi₂Se₃ by over half."], "caution": "Some of these results are doubtful; see the notes after them.", "values": {"sites": {"Bi1": {"Vzz_1e21_V_per_m2": -45.6, "asymmetry": 0.39, "Vzz_axis": "at 15° to its shortest bond (to O)", "isotope": "209Bi", "quadrupole_coupling_size_MHz": 465, "highest_NQR_line_MHz": 76.5}, "Bi2": {"Vzz_1e21_V_per_m2": -40.9, "asymmetry": 0.45, "Vzz_axis": "at 16° to its shortest bond (to O)", "isotope": "209Bi", "quadrupole_coupling_size_MHz": 417, "highest_NQR_line_MHz": 68.3}, "Bi3": {"Vzz_1e21_V_per_m2": -42.0, "asymmetry": 0.53, "Vzz_axis": "at 18° to its shortest bond (to O)", "isotope": "209Bi", "quadrupole_coupling_size_MHz": 428, "highest_NQR_line_MHz": 69.7}, "Bi4": {"Vzz_1e21_V_per_m2": -43.1, "asymmetry": 0.43, "Vzz_axis": "at 20° to its shortest bond (to O)", "isotope": "209Bi", "quadrupole_coupling_size_MHz": 440, "highest_NQR_line_MHz": 72.3}, "Bi5": {"Vzz_1e21_V_per_m2": -27.2, "asymmetry": 0.93, "Vzz_axis": "towards a neighbouring O", "isotope": "209Bi", "quadrupole_coupling_size_MHz": 278, "highest_NQR_line_MHz": 42.9}, "Ti": {"Vzz_1e21_V_per_m2": 3.14, "asymmetry": 0.68, "isotope": "49Ti", "quadrupole_coupling_size_MHz": 18.7, "highest_NQR_line_MHz": 3.82}, "Nb": {"Vzz_1e21_V_per_m2": 5.06, "asymmetry": 0.33, "isotope": "93Nb", "quadrupole_coupling_size_MHz": 39.1, "highest_NQR_line_MHz": 6.46}, "W1": {"Vzz_1e21_V_per_m2": -34.7, "asymmetry": 0.36}, "W2": {"Vzz_1e21_V_per_m2": -36.1, "asymmetry": 0.35}, "O1": {"Vzz_1e21_V_per_m2": 2.95, "asymmetry": 0.71, "isotope": "17O", "quadrupole_coupling_size_MHz": 1.82, "highest_NQR_line_MHz": 0.507}, "O2": {"Vzz_1e21_V_per_m2": 2.99, "asymmetry": 0.74, "isotope": "17O", "quadrupole_coupling_size_MHz": 1.85, "highest_NQR_line_MHz": 0.511}, "O3": {"Vzz_1e21_V_per_m2": 2.43, "asymmetry": 0.9, "isotope": "17O", "quadrupole_coupling_size_MHz": 1.5, "highest_NQR_line_MHz": 0.404}, "O4": {"Vzz_1e21_V_per_m2": -2.35, "asymmetry": 0.94, "isotope": "17O", "quadrupole_coupling_size_MHz": 1.46, "highest_NQR_line_MHz": 0.389}, "O5": {"Vzz_1e21_V_per_m2": -3.93, "asymmetry": 0.68, "isotope": "17O", "quadrupole_coupling_size_MHz": 2.43, "highest_NQR_line_MHz": 0.678}, "O6": {"Vzz_1e21_V_per_m2": -3.51, "asymmetry": 0.93, "isotope": "17O", "quadrupole_coupling_size_MHz": 2.17, "highest_NQR_line_MHz": 0.581}, "O7": {"Vzz_1e21_V_per_m2": -3.63, "asymmetry": 0.85, "isotope": "17O", "quadrupole_coupling_size_MHz": 2.24, "highest_NQR_line_MHz": 0.608}, "O8": {"Vzz_1e21_V_per_m2": -3.54, "asymmetry": 0.93, "isotope": "17O", "quadrupole_coupling_size_MHz": 2.19, "highest_NQR_line_MHz": 0.586}, "O9": {"Vzz_1e21_V_per_m2": -2.88, "asymmetry": 0.57, "isotope": "17O", "quadrupole_coupling_size_MHz": 1.78, "highest_NQR_line_MHz": 0.507}, "O10": {"Vzz_1e21_V_per_m2": -2.22, "asymmetry": 0.82, "isotope": "17O", "quadrupole_coupling_size_MHz": 1.38, "highest_NQR_line_MHz": 0.375}, "O11": {"Vzz_1e21_V_per_m2": -1.86, "asymmetry": 0.68, "isotope": "17O", "quadrupole_coupling_size_MHz": 1.15, "highest_NQR_line_MHz": 0.321}, "O12": {"Vzz_1e21_V_per_m2": -2.75, "asymmetry": 0.46, "isotope": "17O", "quadrupole_coupling_size_MHz": 1.71, "highest_NQR_line_MHz": 0.493}, "O13": {"Vzz_1e21_V_per_m2": -1.75, "asymmetry": 0.76, "isotope": "17O", "quadrupole_coupling_size_MHz": 1.08, "highest_NQR_line_MHz": 0.298}, "O14": {"Vzz_1e21_V_per_m2": -1.93, "asymmetry": 0.85, "isotope": "17O", "quadrupole_coupling_size_MHz": 1.2, "highest_NQR_line_MHz": 0.324}, "O15": {"Vzz_1e21_V_per_m2": 3.09, "asymmetry": 0.3, "isotope": "17O", "quadrupole_coupling_size_MHz": 1.91, "highest_NQR_line_MHz": 0.563}}}, "structure": {"cell": {"a": 42.217, "b": 5.489, "c": 5.439, "beta": 97.1}, "sites": [["Bi", "4c", 0.0687, -0.0071, 0.0415], ["Bi", "4c", 0.069, 0.4978, 0.5889], ["Bi", "4c", 0.1298, 0, 0.5972], ["Bi", "4c", 0.1301, 0.4921, 0.1468], ["Bi", "4c", 0.2494, 0.0168, 0.7576], ["Ti", "4c", 0.1978, 0.0668, 0.2006], ["Nb", "4c", 0.1977, 0.5691, 0.7014], ["W", "2a", 0, 0.5301, 0], ["W", "2b", 0, 0.0302, 0.5], ["O", "4c", 0.0082, 0.3209, 0.2532], ["O", "4c", 0.0082, 0.8207, 0.2624], ["O", "4c", 0.0425, 0.0999, 0.6197], ["O", "4c", 0.0425, 0.6005, 0.9619], ["O", "4c", 0.0997, 0.2759, 0.3596], ["O", "4c", 0.0992, 0.2791, 0.8588], ["O", "4c", 0.0997, 0.7755, 0.3309], ["O", "4c", 0.0989, 0.7787, 0.8299], ["O", "4c", 0.1545, 0.581, 0.5919], ["O", "4c", 0.1559, 0.0895, 0.2223], ["O", "4c", 0.1987, 0.3862, -0.001], ["O", "4c", 0.199, 0.8887, 0.9035], ["O", "4c", 0.2109, 0.3148, 0.492], ["O", "4c", 0.2106, 0.8168, 0.4338], ["O", "4c", 0.25, 0.6158, 0.8253]], "relaxed_in": "r²SCAN", "starting_structure": "a calculated one from the Materials Project"}, "ground_state": {"method": "r²SCAN", "program": "dft", "energy_above_hull_meV_per_atom": 1, "magnetic_order": "none"}, "notes_on_the_results": {"notes": ["By Löwdin's projections, Bi1's p orbital along the axis of Vzz holds 0.62 electrons, and the two across it 0.50 each on average; Bi3's p orbital along the axis of Vzz holds 0.61 electrons, and the two across it 0.50 each on average; Bi4's p orbital along the axis of Vzz holds 0.61 electrons, and the two across it 0.50 each on average. These counts move charge from anions to cations, so they compare only between sites with like neighbours, and to about 0.03 electron. In our tests an imbalance of under 0.2 electron followed the gradient poorly.", "Where the asymmetry is near 1, Vzz's sign and axis say little.", "The remaining notes are on the crystal's structure and ground state.", "Without spin–orbit coupling, a wide gap in r²SCAN of an oxide of Bi is typically within about 10% of the measured edge of absorption."]}, "run_times": {"this_property": ["r²SCAN single point with electric field gradients (46 atoms, 77 k-points, 800 eV cutoff): 2.6 min on 16 vCPUs (AMD EPYC).", "r²SCAN single point (46 atoms, 77 k-points): 67 s on 16 vCPUs (AMD EPYC).", "Together these used 59 vCPU-minutes."]}}